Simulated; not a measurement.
{"formula": "Sr2PtAlO6", "space_group": "R-3m", "property": "magnetic ordering temperature, exchange couplings and magnons", "method": {"name": "r²SCAN linear response, with a classical Monte Carlo", "program": "The DFT code and UppASD 6.0.2"}, "notes": ["These values belong to the calculated collinear order, which may well not be the real one, and another order would have others.", "The spins are turned slightly, with all the electrons free to relax, and the energy is mapped on E = −Σ J e·e over pairs of unit vectors, so a positive J favours parallel spins.", "The model leaves out anisotropy, which can hold a collinear order against a small gain.", "The Curie–Weiss temperature is much rougher than an ordering temperature, and can have the wrong sign where couplings compete.", "A coupling's neighbours are the number of such pairs that an atom of its first site has, on average.", "An element's sites are numbered as they come in the structure.", "The values leave out spin–orbit coupling.", "The remaining notes are on the crystal's structure and ground state.", "Without a U, r²SCAN can turn an insulating oxide or halide with moments into a metal.", "r²SCAN can give a metal moments that are too large, or that the real one lacks, and can choose the wrong order."], "caution": "Some of these results are doubtful; see the notes after them.", "structure": {"cell": {"a": 5.517, "c": 27.826}, "sites": [["Sr", "6c", 0, 0, 0.1271], ["Sr", "6c", 0, 0, 0.2854], ["Pt", "6c", 0, 0, 0.4097], ["Al", "3a", 0, 0, 0], ["Al", "3b", 0, 0, 0.5], ["O", "18h", 0.1559, 0.8441, 0.4571], ["O", "18h", 0.1606, 0.8394, 0.0385]], "relaxed_in": "r²SCAN", "starting_structure": "a calculated one from the Alexandria database"}, "values": {"curie_temperature_K": null, "mean_field_temperature_K": null, "curie_weiss_temperature_K": 190, "model_keeps_the_order": false, "magnon_bandwidth_meV": null, "mean_spins_with_what_they_induce_μB": {"Pt": 0.95}, "chief_couplings": [{"pair": "Pt–Pt", "distance_Å": 5.03, "neighbours": 1, "J_meV": 1.0}, {"pair": "Pt–Pt", "distance_Å": 5.31, "neighbours": 3, "J_meV": 18.5}, {"pair": "Pt–Pt", "distance_Å": 5.52, "neighbours": 6, "J_meV": -0.32}, {"pair": "Pt–Pt", "distance_Å": 7.66, "neighbours": 3, "J_meV": 2.1}, {"pair": "Pt–Pt", "distance_Å": 11.03, "neighbours": 6, "J_meV": -0.9}, {"pair": "Pt–Pt", "distance_Å": 12.25, "neighbours": 6, "J_meV": -1.0}]}, "ground_state": {"method": "r²SCAN", "program": "dft", "energy_above_hull_meV_per_atom": 41, "magnetic_order": "ferromagnetic", "kind_of_order_is_decided_in_this_method": false}, "notes_on_the_results": {"notes": ["An oxide or a halide without a gap is often a false metal, whose couplings can be far from the real crystal's.", "In this calculation it is a metal. The moment on O2 (0.18 μB) counts as induced, and not as a spin. Induced moments are by Hirshfeld's partitioning.", "All of one atom's couplings add up to: Pt +49.1 meV. The model fades them out between 12 and 24 Å, and each sum is of the faded ones, though the chief couplings are given whole.", "Cooled in UppASD, the model ends in a spiral with a period of about 33 Å, 0.16 meV per spin below this order. That gain is 0.6% of the cooled state's energy. In that state the Pt–Pt pairs at 5.31 Å that are parallel in this order have a mean cosine of +0.91, and the Pt–Pt pairs at 12.25 Å that are parallel in this order have a mean cosine of +0.13.", "In a classical Monte Carlo (UppASD) the cooled state orders at 20 K, against 191 K in mean field. Since that state isn't the collinear order that was calculated, neither of its temperatures is given as a value. Couplings from small turns may not hold so far from the calculated order, so they suggest only that turning some spins would lower it. Moments this small change their size as they turn, which the model leaves out, so the temperatures may be wrong by a factor of two or more.", "The response is on a k-mesh of 392 points, with a smearing of 0.1 eV.", "A metal's distant couplings converge slowly. In our test on 142 metals of up to 16 atoms, by the force theorem, a k-mesh 1.5 times as fine, with the couplings faded out by 36 Å, changed the mean-field temperature by a median 1%. It changed those stiffnesses and magnon speeds that we would give as values by a median 3%, and one in ten by over 14%, and it reversed the order's stability against small turns in 9 of the metals.", "The remaining notes are on the crystal's structure and ground state.", "The magnetic order is undecided, since the lowest states are too close to rank with confidence.", "The Pt ions lie on a symmetry axis and, by a rough count from the net moment, may have their d level partly filled. Uniform strains that split it led to no clearly lower state, but no run started from a Jahn–Teller distortion that alternates from ion to ion. So r²SCAN could have missed a gap that needs such a distortion, or an order of the orbitals or charges.", "The moments vanish in a run with spin–orbit coupling, so the magnetic order that is given may exist only without it."]}, "run_times": {"this_property": ["r²SCAN single point (20 atoms, 64 k-points, spin-polarised, light settings): 11 s on 4 vCPUs (Intel Xeon).", "r²SCAN single point with exchange couplings (20 atoms, 392 k-points, spin-polarised): 12 min on 8 vCPUs (Intel Xeon).", "UppASD, classical Heisenberg Monte Carlo temperature scan with the model's ground state (2 spins and 452 couplings per cell, supercells of some thousands of spins): 4.2 min on 2 vCPUs (AMD EPYC).", "Together these used 1.8 vCPU-hours."]}}